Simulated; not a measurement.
{"formula": "CaPt3Ga2", "space_group": "P6/mmm", "property": "electric field gradients and quadrupole couplings", "method": {"name": "r²SCAN", "program": "dft", "known_error": "These runs use's own PAW data, which differ from the ground state's."}, "notes": ["The gradients are for atoms at rest. Vzz is the tensor's principal value of largest size. A coupling is the size of eQVzz/h, for the isotope's tabulated quadrupole moment Q (Stone, IAEA, INDC(NDS)-0833, 2021).", "Spin–orbit coupling is left out, which can move the gradients at and beside Pt. In our tests it moved some heavy elements' by next to nothing, and Bi's in Bi₂Se₃ by over half.", "We haven't compared a gradient at Pt with measurement, so the known error doesn't cover it."], "caution": "Some of these results are doubtful; see the notes after them.", "structure": {"cell": {"a": 5.597, "c": 3.936}, "sites": [["Ca", "1a", 0, 0, 0], ["Pt", "3g", 0.5, 0, 0.5], ["Ga", "2c", "1/3", "2/3", 0]], "relaxed_in": "r²SCAN", "starting_structure": "a calculated one from the Open Quantum Materials Database"}, "values": {"sites": {"Ca": {"Vzz_1e21_V_per_m2": 0.67, "asymmetry": 0.0, "isotope": "43Ca", "quadrupole_coupling_size_MHz": 0.664, "highest_NQR_line_MHz": 0.142}, "Pt": {"Vzz_1e21_V_per_m2": -11.4, "asymmetry": 0.55, "Vzz_axis": "at right angles to c"}, "Ga": {"Vzz_1e21_V_per_m2": -7.65, "asymmetry": 0.0, "isotope": "69Ga", "quadrupole_coupling_size_MHz": 31.6, "highest_NQR_line_MHz": 15.8}}}, "ground_state": {"method": "r²SCAN", "program": "dft", "energy_above_hull_meV_per_atom": 0, "magnetic_order": "none"}, "notes_on_the_results": {"notes": ["By Löwdin's projections in the DFT code, Pt's d orbitals hold 9.03 electrons, and dxy + dx²−y² − (dxz + dyz)/2 − dz² is +0.15, with z along the axis of Vzz. These counts move charge from anions to cations, so they compare only between sites with like neighbours, and to about 0.03 electron. A positive imbalance makes Vzz more positive, but uneven p orbitals, which aren't counted, often outweigh it.", "The gradient at Pt is what is left of large parts that cancel.", "At Ca and Ga, a coarser mesh of k-points may change the gradient by up to a quarter, or by 0.04 × 10²¹ V/m² where it is small."]}, "run_times": {"this_property": ["r²SCAN single point with electric field gradients (6 atoms, 4,725 k-points): 38 s on 4 vCPUs (Intel Xeon).", "r²SCAN single point with electric field gradients on a coarser k-mesh as a check (6 atoms, 2,304 k-points): 44 s on 4 vCPUs (Intel Xeon).", "r²SCAN single point (6 atoms, 1,053 k-points): 17 s on 4 vCPUs (AMD EPYC).", "Together these used 6.6 vCPU-minutes."]}}